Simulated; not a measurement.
{"formula": "Ag2GaS3", "space_group": "Imm2", "property": "Bader charges", "method": {"name": "r²SCAN, with Bader's analysis of the density", "program": "our DFT code", "known_error": "In our tests on over 100 crystals, our DFT code's and VASP's mean charges of an element differed by 0.01 e in the median, and by about 0.3 e at most, in perchlorates, where our DFT code's match a calculation with all the electrons."}, "notes": ["Sites are numbered by element in the order of the structure's list, and are given only where an element's atoms differ by 0.05 e or more.", "A Bader charge is not an oxidation state: in a salt it's usually smaller, and in an alloy it also counts how the atoms share the space.", "Our own script averages the atoms' charges, and gives any maximum of the density on a bond between two like atoms of a non-metal or metalloid to those atoms.", "Electrons between the atoms, as in an electride, count as an atom's unless the density has a maximum there."], "values": {"mean_charges_e": {"Ag": 0.49, "Ga": 1.31, "S": -0.76}, "charges_of_unlike_sites_e": {"S1": -0.86, "S2": -0.71}, "mean_basin_volumes_Å3": {"Ag": 21.1, "Ga": 12.6, "S": 25.5}}, "structure": {"cell": {"a": 3.728, "b": 11.757, "c": 5.988}, "sites": [["Ag", "4d", 0, 0.3362, 0], ["Ga", "2a", 0, 0, 0.0177], ["S", "2b", 0, 0.5, 0.2877], ["S", "4d", 0, 0.159, 0.231]], "relaxed_in": "r²SCAN", "starting_structure": "a calculated one from the Alexandria database"}, "ground_state": {"method": "r²SCAN", "program": "our DFT code", "energy_above_hull_meV_per_atom": 75, "magnetic_order": "none"}, "run_times": {"this_property": ["Our DFT code, r²SCAN single point with Bader charges (6 atoms, 648 k-points): 20 s on 4 vCPUs (AMD EPYC)."]}}